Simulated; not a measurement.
{"formula": "CaRu2GeP", "space_group": "I4mm", "property": "orbital make-up of the electronic states", "method": {"name": "r²SCAN, with Löwdin's projections of the states", "program": "our DFT code", "known_error": "In our tests on 61 crystals, our DFT code and VASP agreed within 0.05 eV on a centre and 1 point on a share nine times in ten, but another choice of orbitals often changes a share by 10 to 60% of itself, and typically moves a centre by 0.1 eV, or by 0.3 for an early metal's d and 0.7 for a metal's p."}, "notes": ["Our DFT code projects the states on free atoms' orbitals, made orthogonal by Löwdin's method, and our own script averages over energy, so counts and shares are approximate.", "A shell's centre is the mean energy of the middle 80% of its filled states, over all its element's atoms, and its marks are the means around their 10% and 90% points. Its count includes its share of the bonds, so a formally empty shell has one too.", "Energies are from the Fermi level, and states are counted down to −12 eV, or −17 for Ge 4s, Ge 4p and P 3p. A shell may have gaps between its marks, so its centre is a mean and needn't be a level. Weight in a distant band can pull a mark far out, and the centre too.", "Densities of states are of both spins, and are converged to about 5%, except beside narrow peaks and in dips. Those at the Fermi level are averaged over about 0.1 eV, so beside a steep edge they take in its tail.", "The rest of the states lies in shells that aren't named, such as most elements' outer s, or in no orbital, as between the atoms. Most metals' empty p shells aren't projected on, so their neighbours' counts and shares take in part of that weight.", "The empty d shell of Ca is projected on for the shares, and not for the counts.", "The d shell of Ca is wide enough to take in part of the neighbours' states, so its weight at the Fermi level can be too high."], "values": {"filled_shells": {"Ru 4d": {"electrons_per_atom": 7.6, "centre_eV": -2.52, "lower_mark_eV": -5.4, "upper_mark_eV": -0.7}, "Ge 4s": {"electrons_per_atom": 1.4, "centre_eV": -9.05, "lower_mark_eV": -10.7, "upper_mark_eV": -4.1}, "Ge 4p": {"electrons_per_atom": 2.9, "centre_eV": -3.58, "lower_mark_eV": -6.0, "upper_mark_eV": -1.5}, "P 3p": {"electrons_per_atom": 3.5, "centre_eV": -4.72, "lower_mark_eV": -6.3, "upper_mark_eV": -2.0}}, "states_at_the_fermi_level_per_eV_per_atom": 0.51, "mean_states_per_eV_per_atom_in_ranges_from_the_fermi_level": {"−1.5 to 0 eV": 0.77, "−0.3 to 0 eV": 0.55, "0 to 0.3 eV": 0.36, "0 to 1.5 eV": 0.31}, "shares_at_the_fermi_level_percent": {"Ru 4d": 57, "Ca 3d": 14, "Ge 4p": 9, "P 3p": 8, "Ge 4s": 3, "the rest": 10}, "states_at_the_fermi_level_per_eV_per_atom_of_its_element": {"Ca 3d": 0.35, "Ru 4d": 0.73, "Ge 4s": 0.072, "Ge 4p": 0.22, "P 3p": 0.2}}, "structure": {"cell": {"a": 4.141, "c": 9.885}, "sites": [["Ca", "2a", 0, 0, 0], ["Ru", "4b", 0, 0.5, 0.2431], ["Ge", "2a", 0, 0, 0.3731], ["P", "2a", 0, 0, 0.6397]], "relaxed_in": "r²SCAN", "starting_structure": "a calculated one from the Open Quantum Materials Database"}, "ground_state": {"method": "r²SCAN", "program": "our DFT code", "energy_above_hull_meV_per_atom": 0, "magnetic_order": "none"}, "notes_on_the_results": {"notes": ["Within 1.5 eV of the Fermi level the density of states, per eV and atom and averaged over about 0.1 eV, is highest (1.27) at −1.40 eV. It stays above half of that from −2.63 to −0.73 eV, which reaches beyond those 1.5 eV. Within 1.5 eV of the Fermi level it is lowest (0.26) at +0.65 eV."]}, "run_times": {"this_property": ["Our DFT code, r²SCAN single point with density of states, 2 runs (5 atoms, 9×9×9 k-mesh, 17×17×17 k-mesh for the density of states): 42 to 46 s each on 4 vCPUs (AMD EPYC).", "Of these, the runs added for the analysis of the shells (methods run: r²SCAN) used 3.1 vCPU-minutes.", "Of these, the runs added for the analysis of the Fermi level (methods run: r²SCAN) used 2.8 vCPU-minutes.", "A calculation may also rest on runs that weren't added for it."]}}